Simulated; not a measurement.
{"film": "amorphous SnO₂", "gas": "H₂O", "method": "Plane-wave PAW DFT in VASP 6.6.1, at Γ, in fixed periodic cells with one neutral molecule or atom of the gas. The learned potential PET-MAD-S 1.6, with D3, proposed the sites and paths, and chose the optimiser's steps. Any structure here was then relaxed on r²SCAN+rVV10's own forces, with a cutoff of 400 eV and VASP's standard PAW datasets for most non-metals. Those settings also gave the vibrations, and leave multiple bonds such as N₂'s about 1% too long. Energies are single points at those structures, with more accurate datasets and a cutoff of 600 eV, in r²SCAN+rVV10, rev-vdW-DF2, PBE0-D3(BJ) and r²SCAN. The last lacks long-range dispersion, and any of them may prefer another site or path than the first's. Spin is assumed to be absent. Energies have no zero-point or thermal term, unless they say so.", "cells": "The film is modelled by 6 periodic cells, with no surface, which were chosen from 8 for a low energy and a wide gap. First the learned potential PET-MAD-S 1.6 quenched them from the melt at a median of about 60 K/ps, with springs to keep hot anions from pairing. r²SCAN, in an earlier build of our DFT code, then aged each by keeping whichever of over 100 local disturbances lowered it, and r²SCAN+rVV10 relaxed it to zero stress. This case tried 5 of them, with their atoms relaxed again in VASP.", "check_against_measurements": "This case has no verdict of its own. r²SCAN+rVV10's medians, with zero-point energy, were compared with measurements by marks that were set beforehand. Plain, melt-quenched amorphous SiO₂ passes, against silica glass. For He, Ne, H₂, O₂, Ar and N₂ the barriers to diffusion are off by 0.11 eV (14%) on average, and the permeabilities, at 200 to 1,000 °C, by a factor of 5. With Kr too, the permeabilities' activation energies are off by 0.16 eV (19%). Ar's barriers are too high, and O₂'s and N₂'s too low. SiO₂ of ordinary density that was built by bond switching is too open: its permeabilities are about 30 times too high, and their activation energies just miss their mark of 25%. A looser set of four barriers to diffusion, whose real films may differ from these cells, is off by 44%, and misses its mark of 35%. He's in amorphous ZrSiO₄ is within 1%, and water's is too low by under 10% in SiO₂ and by about a quarter in porous SiCOH, but H₂'s in hydrogenated carbon is six times too high. Against membranes that probably have pores or defects, with no mark, the activation energies of He and H₂ in SiC:H are six to eight times too high, and in the most methylated SiCOH, He's is about 20% too high and CO₂'s a third of the measured one. So a deposited film may pass a gas far more easily than these cells do.", "known_errors": "These are of the barrier to permeation in r²SCAN+rVV10, with percentages of the values' mean size. A case's cells scatter by 0.42 eV (37%) on average, as a standard deviation, so a median of five is itself rough. In cells of 22 films, nearly all of light elements, eight k-points or single points in a second code (our DFT code) each moved it by under 0.01 eV (under 1%) on average. Relaxing at the final settings moved it by 0.02 eV (1%), mostly through one cell that fell by a fifth. In the learned potential, eight copies of the cell with one molecule lowered it by 0.04 eV (3%) on average, and by up to 0.12 eV, in the 20 that converged. A harder search from another seed gave the same value, to 0.03 eV, in 24 of 28 cells, a lower one in two, a higher one in one, and no path in one. ", "film_alone": {"atoms_in_a_cell": {"O": 70, "Sn": 35}, "density_g_per_cm3": 6.69, "median_gap_at_Γ_eV": {"r²SCAN+rVV10": 1.2, "rev-vdW-DF2": 0.68, "PBE0-D3(BJ)": 2.98, "r²SCAN": 1.22}}, "definitions": "A cell's path is the lowest that was found on which the gas can go on without end, in any one direction, through the periodic film. A window is a narrow place between two voids, and a top is a maximum of the energy along a path. The barrier to permeation is the highest top's energy minus the free gas's, and is negative where the whole path lies below that. The barrier to diffusion is that top's energy minus the cell's lowest site's, for a gas that has come to equilibrium among the sites. The gas has to stay whole, with no new covalent bond, though it may bind to a metal's ion, and H₂O, NH₃, HF and H₂ to any cation. Nothing here includes pinholes, cracks, grain boundaries, pores wider than a cell or transport after a reaction, any of which can carry far more in a real film. The potential searched the windows, dropping any hop in which the gas reacts, and it alone shows that a path joins up. DFT converged those of its tops that could be the highest, and their rivals, and then relaxed to both sides of the highest. A ring is a loop of the film's bonds at that top. The gas is followed in straight lines from the top to the minima on both sides, and may cross the smallest ring well before or after the top, which counts only if that ring is still whole. A larger ring is also named if one was found around the gas at the top. A top's lowest vibration is taken for the one along the path, and is left out. The gas's vibrations are harmonic, with the film held. One whose force constant is negative or under 0.05 eV/Å² is listed as soft, and is raised to that wherever it's used. The film's strain energy is that of its atoms as they stand, with the gas taken away, minus the relaxed film's. Two of the film's atoms count as bonded up to 0.33 Å beyond their covalent radii's sum, but not a metal to a metal, Si or Ge, nor two cations that only share an edge. A bond is listed as broken or made only if their distance also changes by more than 0.5 Å.", "cells_with_a_value": 1, "doubts": ["Some of these results are doubtful; see the notes after them."], "median_barrier_to_permeation_eV": {"r²SCAN+rVV10": 2.49, "rev-vdW-DF2": 2.52, "PBE0-D3(BJ)": 2.73, "r²SCAN": 2.8}, "methods_with_dispersion_agree_on_that": {"on_the_sign": true, "spread_eV": 0.24, "as_a_percent_of_r²SCAN+rVV10's": 10}, "median_barrier_to_diffusion_eV": {"r²SCAN+rVV10": 3.2, "rev-vdW-DF2": 2.98, "PBE0-D3(BJ)": 3.33, "r²SCAN": 3.22}, "r²SCAN+rVV10's_medians_with_the_gas's_zero-point_energy_eV": {"permeation": 2.6, "diffusion": 3.2}, "rough_permeability": {"about": "By transition-state theory at each cell's highest top alone: (kT/h) × (q_top/q_gas) × exp(−E/kT) × L²/(3V) ÷ RT. E is the barrier to permeation with no zero-point energy, L the path's repeat and V the cell's volume. q_top is the partition function of the gas's vibrations there, less the lowest, and q_gas the free ideal gas's in a unit volume, both from the bottoms of their wells. Every method takes r²SCAN+rVV10's vibrations. For a dilute gas, the flux through a film is this times the difference in pressure, divided by the thickness. It leaves out other paths and tops, tunnelling, the film's own motion and any change in the film on heating. It's therefore uncertain by a power of ten at best, and by many where the barrier is high, the film is cold or the cells differ. At 25 °C the median cell's lowest site would be half full at about 1e3 Pa, above which the gas isn't dilute and this may not hold.", "median_log10_of_mol_per_m_s_Pa": {"25 °C": {"r²SCAN+rVV10": -59.5, "rev-vdW-DF2": -59.9, "PBE0-D3(BJ)": -63.5, "r²SCAN": -64.6}, "200 °C": {"r²SCAN+rVV10": -43.5, "rev-vdW-DF2": -43.8, "PBE0-D3(BJ)": -46.1, "r²SCAN": -46.8}, "400 °C": {"r²SCAN+rVV10": -35.5, "rev-vdW-DF2": -35.7, "PBE0-D3(BJ)": -37.2, "r²SCAN": -37.8}}, "r²SCAN+rVV10's_in_each_cell": {"25 °C": [-59.5], "200 °C": [-43.5], "400 °C": [-35.5]}}, "by_cell": {"cell 4": {"search": "The potential tried 72 windows and relaxed 23 hops among 42 sites, in 26,742 force calls. The path repeats after 10.7 Å. DFT was run at 2 of its 6 tops, and at 5 of rival paths. It found a dip beside the highest, and so searched on beyond that.", "highest_top": {"energy_above_the_free_gas_eV": {"r²SCAN+rVV10": 2.49, "rev-vdW-DF2": 2.52, "PBE0-D3(BJ)": 2.73, "r²SCAN": 2.8}, "r²SCAN+rVV10": {"it_is": "a converged saddle", "zero-point_energy_above_the_free_gas's_eV": 0.11, "gas's_wavenumbers_per_cm": [330, 550, 570, 870, 1240, 1650, 2450, 3390], "gas's_bonds_Å": [0.987, 1.03], "nearest_contacts_Å": "H···O 1.33, H···O 1.89, H···O 2.29, O···Sn 2.31, O···O 2.32, H···Sn 2.33", "gas's_Bader_charge": -0.05, "from_its_centre_to_the_untouched_film's_nearest_atom_Å": 0.96, "film's_largest_move_Å": "O 2.03", "film's_strain_energy_eV": 2.45, "part_of_that_which_stays_once_the_film_is_relaxed_without_the_gas_eV": 0.17, "film's_bonds_changed": {"broken": {"Sn–O": 2}, "made": {"Sn–O": 3}}, "gas's_atoms_from_its_centre_Å": "O 0.01 -0.05 -0.06; H -0.04 0.98 -0.03; H -0.14 -0.20 0.91", "film's_atoms_within_4_Å_of_that_centre": "O -0.03 2.30 -0.09; Sn 1.78 -1.43 0.48; O -0.05 -2.36 -0.08; O -2.37 0.33 0.93; O 1.06 -0.61 2.31; O 2.62 0.42 0.12; Sn 1.83 1.81 -1.14; Sn 0.00 -1.95 -2.06; Sn -2.31 -1.67 0.33; O -1.89 -1.44 -1.69; O -2.13 1.32 -1.72; Sn -2.20 2.24 0.08; O 0.50 1.77 -2.65; O -1.22 -2.21 2.17; O 2.05 -2.07 -1.64; O 0.12 -0.86 -3.63; O 2.68 0.82 -2.70; O 0.21 2.48 2.99; O 2.47 2.29 1.97; O 1.65 -3.30 1.35; Sn 1.67 1.10 3.41; Sn 0.58 3.72 1.25"}}, "barrier_to_diffusion_eV": {"r²SCAN+rVV10": 3.2, "rev-vdW-DF2": 2.98, "PBE0-D3(BJ)": 3.33, "r²SCAN": 3.22}, "the_step_across_that_top_in_r²SCAN+rVV10": {"gas's_move_Å": 2.1, "film's_largest_move_Å": 0.7, "smallest_ring_found_that_the_gas_passes_through": "Sn₅O₅", "top_above_the_minima_on_its_two_sides,_at_the_relaxations'_settings_eV": [0.12, 1.49]}}}, "notes_on_the_results": {"doubts": ["The gas broke up or bonded to the film in 422 of the learned potential's 926 relaxations to a site, and in r²SCAN+rVV10's runs at 8 of 22 sites and tops. Those runs are left out. Many starts force it into tight places, so that share isn't a likelihood. Such a reaction could hold it more tightly, or carry it through in another form. A path also has to go round any hop in which it reacts, which can make the barrier far higher.", "There is no value in cell 1. r²SCAN+rVV10 was run at 3 of the proposed tops, which left no path whose highest top it had converged. The gas reacted at 3.", "There is no value in cells 2, 3 and 5. The learned potential found no endless path on which the gas that it was shown stays whole, so DFT had none to try.", "A cell with no path may be one of the higher ones, which would leave the medians too low.", "In r²SCAN+rVV10 the gas stops in a dip beside cell 4's highest top, and the top beyond that dip wasn't found, so the value is only a lower bound for that path."]}, "run_times": ["r²SCAN+rVV10 relaxation and vibrations of the free gas, in VASP (3 atoms): 507 s on 16 vCPUs (Intel Xeon).", "single points in r²SCAN+rVV10, then rev-vdW-DF2, then r²SCAN, then PBE0-D3(BJ), in VASP, 12 runs (3 to 108 atoms): 158 to 11,891 s each on 16 vCPUs (AMD EPYC, Intel Xeon).", "r²SCAN+rVV10 relaxation of the film alone, in VASP, 10 runs (105 atoms): 371 to 1,744 s each on 16 vCPUs (AMD EPYC, Intel Xeon).", "the search for sites and paths with the learned potential PET-MAD-S 1.6, 5 runs (108 atoms): 1,198 to 3,543 s each on 16 vCPUs (AMD EPYC, Intel Xeon).", "r²SCAN+rVV10 relaxation of the gas at a site, in VASP, 12 runs (108 atoms): 355 to 1,826 s each on 16 vCPUs (AMD EPYC, Intel Xeon).", "r²SCAN+rVV10 search for the saddle at a top, in VASP, 11 runs (108 atoms): 711 to 8,792 s each on 16 vCPUs (AMD EPYC, Intel Xeon).", "single points in r²SCAN+rVV10, in VASP, 6 runs (105 atoms): 573 to 1,038 s each on 16 vCPUs (AMD EPYC, Intel Xeon).", "r²SCAN+rVV10 vibrations of the gas in the held film, in VASP, 6 runs (108 atoms): 1,662 to 3,540 s each on 16 vCPUs (AMD EPYC, Intel Xeon).", "r²SCAN+rVV10 relaxations from both sides of the highest top, in VASP (108 atoms): 4,211 s on 16 vCPUs (AMD EPYC)."]}